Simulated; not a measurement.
{"formula": "HgTiO3", "space_group": "R-3c", "property": "electric field gradients and quadrupole couplings", "method": {"name": "r²SCAN", "program": "dft", "known_error": "These runs use's own PAW data, which differ from the ground state's."}, "notes": ["The gradients are for atoms at rest. Vzz is the tensor's principal value of largest size. A coupling is the size of eQVzz/h, for the isotope's tabulated quadrupole moment Q (Stone, IAEA, INDC(NDS)-0833, 2021).", "Spin–orbit coupling is left out, which can move the gradients at and beside Hg. In our tests it moved some heavy elements' by next to nothing, and Bi's in Bi₂Se₃ by over half.", "We haven't compared a gradient at Hg with measurement, so the known error doesn't cover it.", "The remaining notes are on the crystal's structure and ground state.", "The measured crystal that matches it was made under high pressure, and may be only metastable at normal pressure.", "A real form can lie above another if it is made at high pressure or temperature. DFT can also misrank two forms, as r²SCAN puts rutile above anatase, and hcp Co above bcc.", "The gap in r²SCAN is typically 20 to 30% too narrow, by our tests."], "structure": {"cell": {"a": 5.385, "c": 13.64}, "sites": [["Hg", "6a", 0, 0, 0.25], ["Ti", "6b", 0, 0, 0], ["O", "18e", 0.4166, 0, 0.25]], "relaxed_in": "r²SCAN", "starting_structure": "a measured one from the Crystallography Open Database"}, "values": {"sites": {"Hg": {"Vzz_1e21_V_per_m2": 28.9, "asymmetry": 0.0, "Vzz_axis": "along c", "isotope": "201Hg", "quadrupole_coupling_size_MHz": 270, "highest_NQR_line_MHz": 135}, "Ti": {"Vzz_1e21_V_per_m2": -0.34, "asymmetry": 0.0, "isotope": "49Ti", "quadrupole_coupling_size_MHz": 2.03, "highest_NQR_line_MHz": 0.435}, "O": {"Vzz_1e21_V_per_m2": 3.61, "asymmetry": 0.79, "isotope": "17O", "quadrupole_coupling_size_MHz": 2.24, "highest_NQR_line_MHz": 0.612}}}, "ground_state": {"method": "r²SCAN", "program": "dft", "energy_above_hull_meV_per_atom": 73, "magnetic_order": "none"}, "notes_on_the_results": {"notes": ["The remaining notes are on the crystal's structure and ground state.", "Another structure of this formula, one built by analogy with a form of CdTiO₃, in space group R-3, lies 19 meV per atom below the crystal."]}, "run_times": {"this_property": ["r²SCAN single point with electric field gradients (10 atoms, 7×7×7 k-mesh): 8 s on 4 vCPUs (Intel Xeon)."]}}